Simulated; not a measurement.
{"film": "Mo", "face": "Mo(321)", "precursor": "MoF6", "co_reactants": ["H2"], "about": "A calculated cycle of thermal atomic layer deposition (ALD), in growth on one face of the film itself, so it says nothing of nucleation on another material. Its values are calculated, and use a measurement only where they say so. The precursor and the process may never have been tried, and volatility wasn't calculated. * marks an adsorbed species, (g) a gas and (s) a solid. Formulas show which atoms are joined, and no multiple bonds.", "caveat": "In rev-vdW-DF2's tests of this slab with Cl, CO and an adatom, a finer k-mesh than the energies' moved an energy of adsorption by up to 0.02 eV (0.9%), a wider cell (where the site was the same) by 0.010 eV (0.5%), and more held layers by 0.007 eV (0.4%), where the percentages are of those energies' mean size.", "series": ["Thermal ALD on Mo(321) with H2, in which the metal's precursor changes", "Thermal ALD on Mo(321) from MoF6, in which the co-reactant changes", "Thermal ALD from MoF6 and H2, in which the film or its face changes"], "conditions": "MoF6 at 10 Pa for 2 s, then H2 at 100 Pa for 10 s, each followed by 5 s in vacuum.", "method": {"slab": "The slab was cut from the crystal at rev-vdW-DF2's lattice (a = 3.149 Å), and is 8.2 Å thick, with its lowest 45% of atoms held. It has narrow (110) terraces, between close-packed steps.", "dft": "Plane-wave PAW DFT in our DFT code. Each adsorbed fragment and each step was calculated alone on a slab about 11 to 14 Å wide. Learned potentials proposed poses and paths, and rev-vdW-DF2 gave the structures and the adsorbates' harmonic vibrations. r²SCAN+rVV10, optB88-vdW and RPBE are single points on those. optB88-vdW is close kin to rev-vdW-DF2, so their agreement shows little. RPBE has no dispersion, and can leave a molecule unbound on those structures, which acts as a false barrier to its landing, so its kinetics means little for bulky precursors.", "network": "The steps were listed by rule: the loss of each ligand, the scissions of small fragments, chosen transfers of H and of ligands, and the ways to volatile products. A step outside that list may be faster. A metal complex or silane that any of our cycles doses is taken only in the pose in which it lands, even where a step makes it on the face. Some have a form that is lower by 0.2 to about 2 eV, so such a step can be far too slow.", "rates": "Harmonic transition-state theory, on the adsorbates' own modes less a saddle's lowest, with those under 50 cm⁻¹ raised to that, and ideal gases with their full entropy. There's no tunnelling, and equivalent paths count once. Diffusion and a molecule's landing in its adsorbed state are assumed to have no barrier. An atom joins or leaves a solid, with no barrier, as a bare adatom. On a flat face a lone one usually lies well above the solid, so the last ligand may leave more easily at a real step or island. A metal atom can also do so with one of the face's O, as at a kink, and in a further run with one halogen. Either can give etching, which may or may not be real. Where DFT's layers of a compound film's own elements, or of Al or Zn, gather into islands, atoms also pass straight between those and the solids, which can speed etching as well as growth, though a step's values are a lone adatom's. Other atoms first have to leave theirs.", "simulation": "Our own mean-field rate equations, with 15 sites a nm² and nothing fitted to measurements, ran from the clean face for up to 100 cycles. Residues can go on building up for thousands, so even a growth that isn't marked as still changing may later fall, or stop. By-products never return, one with a metal, Si or B but no C or H leaves no faster than its vapour pressure in that functional allows (where it isn't also a reactant, and the calculated solids and 100 Pa of O2 can make it up; RPBE's is often many powers of ten above the others', and can give false etching), and the face keeps its structure. In a cycle, residues stay on top and block the face, and a solid that their chemical potentials favour is only noted. The precursor was also run by itself, on the steps that all its cycles on this face share, and once more with its metal's carbides, nitrides, oxides and phosphides free to grow and one atomic layer of the film within reach. Any carbon of its own can also become graphite, with no barrier, in a third such run, and in no other. In those three its own O, and its N except on a nitride, are crowded as its other fragments are. No other solid has a surface of its own, so the model can miss the growth of an oxide that ends a real window. The cycles ended sooner only where they repeated exactly, or were very slow to integrate. Any others are marked as still changing if their deposit varied by over 5% plus 0.005 atoms a nm² in the last 30, unless they swing. A swing's mean can depend on the time steps. Bare foreign adatoms that are under 1e-20 a site name no solid, unless the face also holds islands of them, or bare carbon chains.", "crowding": "A fragment's binding weakens as in DFT's layers of it, or of one with the same two or more atoms other than H, and steeply beyond the densest, which a small cell can make too sharp for a large ligand. Any other, and NH3, is raised by the layer's spreading pressure times its van der Waals footprint, and if it's volatile by at most its binding. Any attraction in DFT's layers is left out, unless single atoms gather into islands. A gas with a calculated vapour pressure counts as volatile above 1e-4 Pa, a sharp switch that can itself start or stop the growth. Only this cycle's own layers lend their curves, so another cycle on this face may crowd the same fragment differently. A molecule that may lie on top of the layer takes almost no room, so one that evaporates slowly can pile up past a layer. A metal complex's saddle is raised as its reactants are, and any other by the mean of its two sides. There are no hydrogen bonds between unlike species, so NH3 and H2O are hindered too much. In 5678 of our rev-vdW-DF2 calculations of a fragment or a saddle in a layer of another, made after this rule was chosen, the mean rise was 0.52 eV, and 0.80 eV by this rule, whose mean error was 0.50 eV (77% of the rises' mean size). 40% of those layers were of O, CO, Cl or F, and 75% on pure metals. A full layer can jam, since a step's products need their whole size in it, which can give a false lack of growth. Growth can be very sensitive to those sizes: making one residue 7% smaller cut one cycle's a hundredfold, and giving fragments that differ only in H their own sizes, in place of one, moved some onsets by over 200 K, in several functionals alike. The model also assumes that H crowds only H, that bare metal atoms crowd only each other, that a co-reactant's own O, N, halogen, Si, B, Al or Zn species crowd only each other (but for O beside a halide or oxide precursor), and that all the rest crowd each other. In DFT's layers those groups do crowd each other. The assumption stands in for a real layer's defects and for reactions on top of it, so the groups' amounts can add up to more than a real face holds. One further run has a single group."}, "checks_against_measurements": ["This model missed our pass mark against published processes (70% of each outcome right, and temperatures within 50 K, better than guessing their median and 75% in order). So did an earlier version, whose cases guided its changes. It ran at its own doses, on flat faces, and is fitted to no case, but wasn't built blind to any. Growth counted, self-limited or not, at any temperature that the paper tried, unless one foreign solid stayed favoured. The figures are rev-vdW-DF2's. Its new cases are too few for a pass. Of 6 processes that grew the metal, it grew it in 3, but all of those are just old cases with one more dose. In 6 that grew an oxide or a nitride, it grew no metal, but nothing else either. For 7 precursors, its temperatures of decomposition were a mean 219 K from the published ones (42% of the absolute temperature; +162 K with its sign), or 120 K (23%; +40 K) if their carbon can become graphite, against 85 K for guessing their median. Many of the published ones are only upper bounds, and one is disputed. On the old cases, which are no test of the changes, it grew the metal in 19 of the 24 that did (RPBE in 4, and rev-vdW-DF2 in 2 if every adsorbate crowds every other), and wrongly in 3 of the 11 that didn't. It was off by 78 K (16%; +58 K) in 18 lowest reported temperatures of growth, against 47 K for guessing, and by 267 K (50%; +255 K) in 8 of decomposition, or 126 K (24%; +37 K) with graphite, against 86 K. Temperatures outside 50 to 650 °C count as those ends, and without graphite 9 of the 15 precursors didn't decompose below 650 °C. Most of the processes that grew the metal burn the ligands of Ru, Rh or Ir, and none confirms the model's growth from a chloride, or of a silicide or an aluminide.", "Against the tabulated enthalpies of 26 whole reactions of 12 precursors (halides, carbonyls and RuO₄), for each molecule of precursor, the mean absolute error was 1.57 eV (47% of the mean size) in rev-vdW-DF2, 1.59 (47%) in r²SCAN+rVV10, 1.94 (57%) in optB88-vdW and 1.76 (52%) in RPBE. Every one was too far uphill in every method, so the methods' spread doesn't show this error. VASP repeated three of them in all but RPBE, and was a further 0.05 to 0.36 eV uphill (2% to 13% of the error). In rev-vdW-DF2, 93 differences between them of over 0.3 eV (5.1 on average) were 15% off, and 95% had the right sign. So rev-vdW-DF2 missed our pass mark (0.5 eV and 15%). For 3 that burn two precursors' ligands, the mean absolute error was 5.53 eV (8.9% of the mean size) in rev-vdW-DF2, 4.46 (7.1%) in r²SCAN+rVV10, 5.67 (9.1%) in optB88-vdW and 4.88 (7.8%) in RPBE. So rev-vdW-DF2 missed our pass mark (the same).", "Against 15 barriers of small molecules on Ru, Rh, Ir and NiAl, derived from measurements (three are those of functionals that match molecular beams, one of them RPBE), the mean absolute error was 0.41 eV (46% of the mean size) in rev-vdW-DF2, 0.50 (55%) in r²SCAN+rVV10, 0.35 (39%) in optB88-vdW and 0.16 (18%) in RPBE. On average rev-vdW-DF2 put the 7 from the gas 0.56 eV (77%) too low, the 5 splittings on the surface 0.29 eV (31%) too low and the 3 recombinations 0.28 eV (22%) too high. In rev-vdW-DF2, 29 differences between them of over 0.2 eV (0.87 on average) were 58% off, and 86% had the right sign. So rev-vdW-DF2 missed our pass mark (0.2 eV and 25%, with differences under 50% off and 85% right in sign). RPBE met it. Trends between faces are barely tested. No measured case had a halogen, a precursor or a large ligand, or was on Mo or a silicide.", "Against 9 binding energies of H, O and small molecules on Ru, Rh and Ir, derived from measurements, the mean absolute error was 0.33 eV (29% of the mean size) in rev-vdW-DF2, 0.49 (43%) in r²SCAN+rVV10, 0.33 (29%) in optB88-vdW and 0.29 (25%) in RPBE. In rev-vdW-DF2, all of them were too strong. RPBE's error is mostly that of NH₃ and two alkanes, which it binds too weakly or not at all. In rev-vdW-DF2, 7 differences between them of over 0.2 eV (0.61 on average) were 25% off, and 100% had the right sign. So rev-vdW-DF2 missed our pass mark (0.2 eV and 25%, with differences under 50% off and 85% right in sign). Trends between faces are barely tested. No measured case had a halogen, a precursor or a large ligand, or was on Mo or a compound."], "this_network": {"fragments": 12, "steps": {"with a saddle": 10, "with no saddle on their lowest proposed path": 1, "with an estimated top": 1, "dropped, since a fragment of theirs falls apart by itself": 1}, "layers": 2}, "how_steps_are_given": "Each functional's list is the reaction energy and the barrier (electronic, in eV), and log10 of the rate constant per second at 200, 300 and 400 °C. All are for the bare face, and count from reactants that lie apart, so crowding changes them. A rate is the constant times each reactant's coverage, and a landing's is for one site at its dose's pressure. The bonds and the prefactor are rev-vdW-DF2's, and the prefactor goes with the electronic barrier at 300 °C. The lists of fastest steps rank only scissions, chosen transfers and desorption, and not additions or most other reverse steps, which may be faster.", "cycle": {"simulation": "rev-vdW-DF2's at 375 °C", "outcome": "self-limited growth", "its last cycle's balance for each Mo atom, to two figures, without traces but with side reactions, which an endless supply of gas can make huge": "5.4 MoF6(g) + 5.2 H2(g) → Mo(s) + 4.4 MoF5(g) + 10 HF(g)", "doubt": "For its gases to leave at 375 °C, the model's crowding has to weaken their binding: MoF5's by at least 2.1 eV. On a real face they may stay, or react in another way.", "route": "One closed route along that cycle's net flows, for one unit of Mo. Others run beside it, so its net reaction needn't be the balance.", "net": {"reaction": "MoF6(g) + 3 H2(g) → Mo(s) + 6 HF(g)", "electronic energy, and free energy at 200, 300 and 400 °C with each gas at 1 bar, in eV": {"rev-vdW-DF2": [1.44, 0.23, -0.1, -0.42], "r²SCAN+rVV10": [1.54, 0.34, 0.01, -0.31], "optB88-vdW": [1.88, 0.67, 0.34, 0.02], "RPBE": [1.14, -0.07, -0.39, -0.71]}, "agreement": "The functionals disagree on the sign at 300 °C, where they differ by up to 0.73 eV, or 348% of its mean size.", "by_other_methods": {"about": "Enthalpy at 298 K, partly from measurement. The gases and the solid's free atoms are in each method, in Gaussians, with rev-vdW-DF2's vibrations. The atoms condense by their elements' measured enthalpies of sublimation (CRC Handbook, 2000), and a compound forms from its elements in rev-vdW-DF2. It has no spin–orbit coupling, whose lowering of a heavy atom would put deposition further downhill. No rate or simulation uses it. Against the tabulated enthalpies of 12 reductions of gaseous halides and oxides by H₂, the mean absolute error was 0.46 eV (20% of the mean size) in ωB97M-V, 0.55 (23%) in ωB97M(2) and 0.35 (15%) in CCSD(T). So ωB97M-V missed our pass mark (0.5 eV and 15%). On the 26 reactions by which the slabs' methods were checked, the mean absolute error was 0.72 eV (21% of the mean size) in ωB97M-V, 0.85 (25%) in ωB97M(2) and 0.32 (9.4%) in CCSD(T). On the 3 that burn ligands, the mean absolute error was 1.68 eV (2.7% of the mean size) in ωB97M-V, 1.68 (2.7%) in ωB97M(2) and 0.32 (2.1%) in CCSD(T) (on the 1 that gave a value). No scored case had Rh or Ir.", "enthalpy_at_25_°C_eV": {"CCSD(T)": -1.06, "ωB97M-V": -0.62, "ωB97M(2)": -0.22}}}, "doses": [{"dose": "MoF6", "sum": "MoF6(g) → Mo(s) + 6 F*", "steps": [{"step": "MoF6(g) → MoF4* + 2 F*", "note": "No minimum was found for MoF6*, whose pieces stand for it.", "rev-vdW-DF2": [-7.3, 0.0, 3.7, 3.7, 3.7], "r²SCAN+rVV10": [-8.26, 0.0, 3.7, 3.7, 3.7], "optB88-vdW": [-7.39, 0.0, 3.7, 3.7, 3.7], "RPBE": [-5.86, 0.0, 3.7, 3.7, 3.7]}, {"step": "MoF4* → MoF3* + F*", "rev-vdW-DF2": [-0.69, 0.13, 11.6, 11.9, 12.1], "r²SCAN+rVV10": [-0.74, 0.17, 11.2, 11.5, 11.8], "optB88-vdW": [-0.68, 0.14, 11.6, 11.9, 12.0], "RPBE": [-0.84, 0.04, 12.7, 12.7, 12.8], "bonds_at_the_saddle": "Mo–F 2.57 Å", "log10_prefactor": 13.1}, {"step": "MoF3* → MoF2* + F*", "rev-vdW-DF2": [-0.69, 0.1, 12.1, 12.3, 12.5], "r²SCAN+rVV10": [-0.73, 0.13, 11.8, 12.1, 12.2], "optB88-vdW": [-0.69, 0.1, 12.2, 12.4, 12.5], "RPBE": [-0.75, 0.01, 13.0, 13.1, 13.1], "bonds_at_the_saddle": "Mo–F 2.86 Å", "log10_prefactor": 13.2}, {"step": "MoF2* → MoF* + F*", "rev-vdW-DF2": [-0.66, 0.02, 12.5, 12.6, 12.6], "r²SCAN+rVV10": [-0.66, 0.0, 12.9, 12.9, 12.9], "optB88-vdW": [-0.65, 0.03, 12.5, 12.5, 12.5], "RPBE": [-0.87, 0.0, 13.0, 13.1, 13.1], "bonds_at_the_saddle": "Mo–F 2.54 Å", "log10_prefactor": 12.7}, {"step": "MoF* → Mo* + F*", "rev-vdW-DF2": [-0.21, 0.36, 8.7, 9.4, 9.8], "r²SCAN+rVV10": [-0.3, 0.3, 9.4, 9.9, 10.3], "optB88-vdW": [-0.21, 0.36, 8.7, 9.4, 9.9], "RPBE": [-0.1, 0.44, 7.8, 8.6, 9.2], "bonds_at_the_saddle": "Mo–F 2.64 Å", "log10_prefactor": 12.5}, {"step": "Mo* → Mo(s)", "reaction_energy_eV": {"rev-vdW-DF2": -0.52, "r²SCAN+rVV10": -0.58, "optB88-vdW": -0.5, "RPBE": -0.5}}]}, {"dose": "H2", "sum": "3 H2(g) + 6 F* → 6 HF(g)", "steps": [{"step": "H2(g) → H2*", "times": "3", "rev-vdW-DF2": [-0.44, 0.0, 5.8, 5.7, 5.7], "r²SCAN+rVV10": [-0.57, 0.0, 5.8, 5.7, 5.7], "optB88-vdW": [-0.41, 0.0, 5.8, 5.7, 5.7], "RPBE": [-0.27, 0.0, 5.8, 5.7, 5.7]}, {"step": "H2* → 2 H*", "times": "3", "rev-vdW-DF2": [-1.09, 0.04, 13.0, 13.1, 13.1], "r²SCAN+rVV10": [-1.22, 0.01, 13.0, 13.1, 13.1], "optB88-vdW": [-1.1, 0.05, 13.0, 13.1, 13.1], "RPBE": [-1.1, 0.03, 13.0, 13.1, 13.1], "bonds_at_the_saddle": "H–H 1.11 Å", "log10_prefactor": 13.4}, {"step": "F* + H* → HF*", "times": "6", "rev-vdW-DF2": [2.13, 2.24, -9.4, -5.3, -2.5], "r²SCAN+rVV10": [2.36, 2.49, -12.1, -7.6, -4.4], "optB88-vdW": [2.2, 2.32, -10.3, -6.1, -3.1], "RPBE": [2.09, 2.26, -9.7, -5.6, -2.7], "bonds_at_the_saddle": "F–H 1.19 Å", "log10_prefactor": 14.3}, {"step": "HF* → HF(g)", "times": "6", "rev-vdW-DF2": [0.55, 0.55, 8.8, 9.8, 10.5], "r²SCAN+rVV10": [0.67, 0.67, 7.6, 8.8, 9.6], "optB88-vdW": [0.55, 0.55, 8.8, 9.8, 10.5], "RPBE": [0.27, 0.27, 11.8, 12.3, 12.6], "log10_prefactor": 14.7}]}]}, "competing_reactions": {"fastest_steps_of_each_reactant_and_ligand": {"H2*": [{"step": "H2* → 2 H*", "values": "as above"}, {"step": "H2* → H2(g)", "rev-vdW-DF2": [0.44, 0.44, 10.3, 11.0, 11.5], "r²SCAN+rVV10": [0.57, 0.57, 8.9, 9.9, 10.5], "optB88-vdW": [0.41, 0.41, 10.6, 11.3, 11.8], "RPBE": [0.27, 0.27, 12.1, 12.5, 12.8], "log10_prefactor": 14.9}, {"step": "H2* + F* → HF* + H*", "rev-vdW-DF2": [1.04, 1.39, -1.9, 0.7, 2.5], "r²SCAN+rVV10": [1.14, 1.5, -3.1, -0.3, 1.6], "optB88-vdW": [1.1, 1.42, -2.2, 0.4, 2.3], "RPBE": [0.99, 1.31, -1.1, 1.4, 3.1], "bonds_at_the_saddle": "H–H 1.22 Å, H–F 1.03 Å", "log10_prefactor": 12.9}]}, "the_precursor_alone": {"about": "One dose and purge of the precursor on the clean face at 400 °C, in rev-vdW-DF2's simulation.", "gases_given_off_less_taken_up_per_nm2": {"MoF6(g)": -6.3, "MoF5(g)": 4.3, "MoF4(g)": 0.008}, "left_on_each_nm2": {"F*": 16}, "doubt": "For its gases to leave at 400 °C, the model's crowding has to weaken their binding: MoF5's by at least 2.1 eV. On a real face they may stay, or react in another way.", "one_of_its_routes": "MoF6(g) → MoF5(g) + F*", "steps": [{"step": "MoF6(g) → MoF4* + 2 F*", "values": "as above"}, {"step": "MoF4* + F* → MoF5*, with no saddle by assumption", "note": "Many starts of MoF5* fell apart as they relaxed on the learned potential PET-MAD, so the simulation lets it split and rejoin with no saddle, beside any path that has one. DFT didn't test that.", "reaction_energy_eV": {"rev-vdW-DF2": 1.45, "r²SCAN+rVV10": 1.57, "optB88-vdW": 1.43, "RPBE": 1.4}}, {"step": "MoF5* → MoF5(g)", "rev-vdW-DF2": [4.74, 4.74, -31.0, -22.4, -16.4], "r²SCAN+rVV10": [5.25, 5.25, -36.4, -26.8, -20.2], "optB88-vdW": [4.81, 4.81, -31.7, -23.0, -16.8], "RPBE": [3.26, 3.26, -15.2, -9.3, -5.2], "log10_prefactor": 19.3}]}, "by_thermodynamics": {"about": "Each reactant's most favourable overall reaction by itself or with the film, whatever its rate, among the calculated solids and this network's gases, by rev-vdW-DF2's free energy at 300 °C.", "MoF6": "none", "H2": "none"}, "decomposition_in_the_gas": {"method": "Single points in Gaussian bases in our DFT code, on PBE0-D3(BJ) structures, for the single steps that a search with the learned potential OrbMol-v2 found likeliest. Saddles have transition-state theory's rates, and bonds that break without one a ceiling, from rejoining at every collision. The rates are for 10 Pa of the vapour in 100 Pa of N2, and are forward ones alone, so less is lost where the products rejoin. Surfaces, chains and routes of several steps aren't counted, and can be far faster. Against 5 measured rates of silanes' and aluminium alkyls' eliminations at high pressure, the rates were off by a mean factor of 18.1 in ωB97M-V, 19.8 in PBE0-D3(BJ) and 86.0 in r²SCAN-D4. As free-energy barriers, in ωB97M-V, 8 differences between them of over 0.2 eV (0.68 on average) were 29% off, and 100% had the right sign. So ωB97M-V missed our pass mark (tenfold, with differences under 50% off and 85% right in sign). No transition metal's rate was checked, nor the slowing at low pressure. These rates aren't in the simulation.", "MoF6": {"fastest_at_400_°C": "MoF6 → MoF5 + F", "log10 of a ceiling on the calculated channels' forward rate per second at 200, 300 and 400 °C": {"ωB97M-V": [-19.4, -12.8, -8.2], "PBE0-D3(BJ)": [-20.0, -13.2, -8.6], "r²SCAN-D4": [-26.0, -18.2, -12.8], "ωB97M(2)": [-21.4, -14.5, -9.6], "CCSD(T)": [-19.9, -13.2, -8.6]}}, "H2": {"fastest_at_400_°C": "H2 → 2 H", "log10 of a ceiling on the calculated channels' forward rate per second at 200, 300 and 400 °C": {"ωB97M-V": [-39.8, -31.6, -25.8], "PBE0-D3(BJ)": [-38.0, -30.1, -24.5], "r²SCAN-D4": [-39.4, -31.3, -25.6], "ωB97M(2)": [-39.8, -31.6, -25.8], "CCSD(T)": [-40.2, -31.9, -26.1]}}}}, "simulated_growth": {"about": "Simulated every 25 °C. Growth is the metal's atoms a nm² in the last cycle, and counts from 0.15. It's unlimited, as in chemical vapour deposition, if it's over 30 or if a dose of the precursor by itself still deposits over a quarter as much after 200 to 1,900 s of it, on the shared steps, which lack any traps or routes that this cycle's add. That deposit may then still be changing, by tenfold or more. What one reactant deposits otherwise is named at about that share, and etching is a net loss of the metal. Such rates assume an endless supply of gas. Self-limited growth needn't be saturated, since the cycle may clear the residues that stop a reactant by itself. A window is where growth is self-limited, the metal's share of the deposit is within 9 at.% of the film's, the precursor doesn't go on depositing with its residues, and no foreign solid is named. One is named only if it's favoured at the end of every dose (in unlimited growth, of the precursor's), among the elements and the incomplete set of compounds, nearly all binary, that were calculated. The face also has to hold over one atom a nm² of each of its foreign elements, even if only in whole ligands, so a solid may be favoured within a window too. Of several, the one that gains most for each of its atoms is named, though another may be more stable. All four functionals put every checked deposition from a halide, a carbonyl or RuO4 too far uphill, by about half of its enthalpy's mean size, so a lack of growth, or etching, may be false even where they agree.", "doubt": "In the model all sites are alike, and each fragment and top has the best place that was found, so on this face every site can act as the step's edge, and the terraces have no paths of their own. Up to 400 °C the film is etched as MoF5 in only some functionals (200 to 375 °C in RPBE), so that may be their error. Up to 400 °C the film is etched as MoF4 in only some functionals (400 °C in RPBE), so that may be their error.", "rev-vdW-DF2": {"outcomes": {"50 to 150 °C": "no growth of Mo, with solid MoF3 favoured", "175 to 300 °C": "no growth of Mo", "325 to 525 °C": "self-limited growth", "550 to 650 °C": "etching"}, "°C": [100, 150, 200, 250, 300, 350, 400], "Mo in a cycle": [0, 0, 0, -0.0053, 0.083, 0.75, 1.0], "Mo from the precursor alone": [0, 0, 0, 0, 0, 0, 0], "at_300_°C_where_the_cycles_give_no_growth": {"left_on_each_nm2": {"F*": 11}, "most_limiting_step": "F* + H* → HF*, in the dose and purge of H2. Its barrier on the bare face is 2.24 eV. Made ten times faster both ways, it raises the growth a few cycles later from 0.083 to 0.63, the most of 6 tried that pile up no residue. Over the last 20 of 200 more cycles the mean growth is 0.63 with that haste, and 0.083 without."}}, "r²SCAN+rVV10": {"outcomes": {"50 to 275 °C": "no growth of Mo, with solid MoF3 favoured", "300 to 350 °C": "no growth of Mo", "375 to 650 °C": "self-limited growth"}, "°C": [100, 150, 200, 250, 300, 350, 400], "Mo in a cycle": [0, 0, 0, 0, 0, 0, 0.41], "Mo from the precursor alone": [0, 0, 0, 0, 0, 0, 0], "at_350_°C_where_the_cycles_give_no_growth": {"left_on_each_nm2": {"F*": 12, "H*": 0.28}, "most_limiting_step": "F* + H* → HF*, in the dose and purge of H2. Its barrier on the bare face is 2.49 eV. Made ten times faster both ways, it raises the growth a few cycles later from 0.0027 to 0.35, the most of 8 tried that pile up no residue. Over the last 20 of 200 more cycles the mean growth is 0.35 with that haste, and 0.0027 without."}}, "optB88-vdW": {"outcomes": {"50 to 225 °C": "no growth of Mo, with solid MoF3 favoured", "250 to 350 °C": "no growth of Mo", "375 to 525 °C": "self-limited growth", "550 °C": "no growth of Mo", "575 to 650 °C": "etching"}, "°C": [100, 150, 200, 250, 300, 350, 400], "Mo in a cycle": [0, 0, 0, 0, -0.071, 0.15, 0.91], "Mo from the precursor alone": [0, 0, 0, 0, 0, 0, 0], "at_350_°C_where_the_cycles_give_no_growth": {"left_on_each_nm2": {"F*": 10}, "most_limiting_step": "F* + H* → HF*, in the dose and purge of H2. Its barrier on the bare face is 2.32 eV. Made ten times faster both ways, it raises the growth a few cycles later from 0.15 to 0.98, the most of 7 tried that pile up no residue. Over the last 20 of 200 more cycles the mean growth is 0.98 with that haste, and 0.15 without."}}, "RPBE": {"outcomes": {"50 to 125 °C": "no growth of Mo, with solid MoF3 favoured", "150 to 175 °C": "no growth of Mo", "200 to 650 °C": "etching"}, "°C": [100, 150, 200, 250, 300, 350, 400], "Mo in a cycle": [0, 0, -0.24, -0.31, -0.78, -26, -48000], "Mo from the precursor alone": [0, 0, 0, -0.02, -1.0, -26, -48000], "at_175_°C_where_the_cycles_give_no_growth": {"left_on_each_nm2": {"F*": 13, "H*": 0.72}}}, "rev-vdW-DF2, if every adsorbate crowds every other": {"50 to 300 °C": "no growth of Mo, with solid MoF3 favoured", "325 °C": "no growth of Mo", "350 to 375 °C": "etching", "400 to 525 °C": "self-limited growth", "550 °C": "no growth of Mo", "575 to 650 °C": "etching"}, "rev-vdW-DF2, if a metal atom can join or leave the film with one halogen, as at a kink": {"50 to 150 °C": "no growth of Mo, with solid MoF3 favoured", "175 to 200 °C": "no growth of Mo", "225 to 250 °C": "etching", "275 to 300 °C": "no growth of Mo", "325 to 375 °C": "self-limited growth", "400 to 650 °C": "etching"}}, "one_simulated_cycle": {"about": "Cycle 3 of rev-vdW-DF2's simulation at 375 °C, on each nm². Only the largest amounts are given.", "doses": [{"dose": "MoF6", "gases_given_off_less_taken_up": {"MoF6(g)": -5.5, "MoF5(g)": 4.5, "MoF4(g)": 0.0052}, "left_after_its_purge": {"F*": 16}}, {"dose": "H2", "gases_given_off_less_taken_up": {"HF(g)": 11, "H2(g)": -5.3, "MoF5(g)": 0.033, "MoF6(g)": 0.0069}, "left_after_its_purge": {"F*": 5.4}}]}, "simulated_window_up_to_400_°C": {"rev-vdW-DF2": "325 to 400 °C", "r²SCAN+rVV10": "375 to 400 °C", "optB88-vdW": "375 to 400 °C", "RPBE": "none", "agreement": "The functionals disagree on whether there is one.", "rev-vdW-DF2, if every adsorbate crowds every other": "400 °C", "rev-vdW-DF2, if a metal atom can join or leave the film with one halogen, as at a kink": "325 to 375 °C", "caveat": "Within rev-vdW-DF2's window, a long dose of the precursor by itself favours solid MoF3. It might go on decomposing on that solid, which the model can't show, so a real window may end far lower.", "solids_within_a_cycle": "At 375 °C rev-vdW-DF2 favours solid MoF3 after MoF6, by 0.12 eV an atom. The model keeps such atoms on top, for another dose to remove, so a real film may be less pure, or that solid."}}